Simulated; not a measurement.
{"formula": "Ca5Mg4In4", "space_group": "I4/m", "property": "plasma frequency and Fermi velocity", "method": {"name": "r²SCAN", "program": "The DFT code and BoltzTraP2 26.3.1", "known_error": "In our tests on 28 metals, its plasma frequencies missed the measured ones by 13% in the median and were mostly too high, most of all in the magnets Fe and FeSn, at 1.7 and 2.6 times the measured."}, "notes": ["BoltzTraP2 interpolated the bands from 1594 irreducible k-points. The sums over the Fermi surface are at 300 K, without spin–orbit coupling. The plasma frequency is Drude's, unscreened. All electrons are taken to have one mean free path λ, which isn't calculated. Correlations that make electrons heavier are left out.", "These are the figures of the magnetic order that is given, and can change much with that order."], "caution": "The crystal's structure or ground state is in some doubt; see the notes after the results.", "structure": {"cell": {"a": 12.668, "c": 4.652}, "sites": [["Ca", "2a", 0, 0, 0], ["Ca", "8h", 0.2956, 0.367, 0], ["Mg", "8h", 0.1048, 0.575, 0], ["In", "8h", 0.0565, 0.2535, 0]], "relaxed_in": "r²SCAN", "starting_structure": "a calculated one from the Alexandria database"}, "values": {"plasma_frequency_eV": 3.23, "rms_fermi_velocity_1e5_m_per_s": 4.43, "resistivity_times_mean_free_path_1e-16_ohm_m2": 22.9, "lowest_plasma_frequency_eV": 2.56, "highest_plasma_frequency_eV": 4.26, "resistivity_times_mean_free_path_along_best_axis_1e-16_ohm_m2": 14.7, "resistivity_times_mean_free_path_along_worst_axis_1e-16_ohm_m2": 31.7, "spin_polarisation_of_current_percent": 8}, "ground_state": {"method": "r²SCAN", "program": "dft", "energy_above_hull_meV_per_atom": 34, "magnetic_order": "ferromagnetic"}, "notes_on_the_results": {"notes": ["The plasma frequency is 2.56 eV in the ab plane and 4.26 along c, with a root mean square of 3.23.", "The resistivity times λ is 31.7 × 10⁻¹⁶ Ω m² in the ab plane and 14.7 along c, with a harmonic mean of 22.9.", "The mean plasma frequency is 2.38 eV for the majority spin and 2.18 eV for the minority spin, which add in squares. In these sums the two spins have 0.34 and 0.24 states per eV and atom, with root-mean-square velocities of 4.28 and 4.64 × 10⁵ m/s. With one relaxation time, the current's spin polarisation is 8%, in favour of the majority spin.", "The remaining notes are on the crystal's structure and ground state.", "DFT often gives a metal weak moments that the real one lacks, so this one's may not be real."]}, "run_times": {"this_property": ["r²SCAN single point with band energies, 10 runs (13 atoms, 324 k-points, spin-polarised): from 29 s (bands at 34 k-points) to 91 s (bands at 797 k-points) on 16 vCPUs (AMD EPYC), summing to 10 min.", "BoltzTraP2, band interpolation and Boltzmann transport, 5 runs (13 atoms): from 3 s (17 bands, 34 irreducible k-points) to 18 s (19 bands, 1,594 irreducible k-points) on 4 vCPUs (AMD EPYC), summing to 38 s.", "Together these used 2.8 vCPU-hours."]}}